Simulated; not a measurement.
{"formula": "Mg4Cu3Ag", "space_group": "P4/mmm", "property": "plasma frequency and Fermi velocity", "method": {"name": "r²SCAN", "program": "The DFT code and BoltzTraP2 26.3.1", "known_error": "In our tests on 28 metals, its plasma frequencies missed the measured ones by 13% in the median and were mostly too high, most of all in the magnets Fe and FeSn, at 1.7 and 2.6 times the measured."}, "notes": ["BoltzTraP2 interpolated the bands from 990 irreducible k-points. The sums over the Fermi surface are at 300 K, without spin–orbit coupling. The plasma frequency is Drude's, unscreened. All electrons are taken to have one mean free path λ, which isn't calculated. Correlations that make electrons heavier are left out."], "structure": {"cell": {"a": 4.439, "c": 6.463}, "sites": [["Mg", "4i", 0, 0.5, 0.2407], ["Cu", "1a", 0, 0, 0], ["Cu", "1b", 0, 0, 0.5], ["Cu", "1c", 0.5, 0.5, 0], ["Ag", "1d", 0.5, 0.5, 0.5]], "relaxed_in": "r²SCAN", "starting_structure": "a calculated one from the Alexandria database"}, "values": {"plasma_frequency_eV": 8.17, "rms_fermi_velocity_1e5_m_per_s": 12.1, "resistivity_times_mean_free_path_1e-16_ohm_m2": 9.15, "lowest_plasma_frequency_eV": 7.96, "highest_plasma_frequency_eV": 8.28, "resistivity_times_mean_free_path_along_best_axis_1e-16_ohm_m2": 8.88, "resistivity_times_mean_free_path_along_worst_axis_1e-16_ohm_m2": 9.72}, "ground_state": {"method": "r²SCAN", "program": "dft", "energy_above_hull_meV_per_atom": 49, "magnetic_order": "none"}, "notes_on_the_results": {"notes": ["The plasma frequency is 8.28 eV in the ab plane and 7.96 along c, with a root mean square of 8.17. On their own k-mesh, these sums have 0.28 states per eV and atom at the Fermi level.", "The resistivity times λ is 8.88 × 10⁻¹⁶ Ω m² in the ab plane and 9.72 along c, with a harmonic mean of 9.15."]}, "run_times": {"this_property": ["r²SCAN single point with band energies, 2 runs (8 atoms, 384 k-points): 21 s (bands at 72 k-points) and 23 s (bands at 165 k-points) on 4 vCPUs (Intel Xeon).", "r²SCAN single point with band energies, 5 runs (8 atoms, 384 k-points): from 11 s (bands at 390 k-points) to 22 s (bands at 320 k-points) on 16 vCPUs (Intel Xeon), summing to 83 s.", "BoltzTraP2, band interpolation and Boltzmann transport, 4 runs (8 atoms, 8 bands): from 14 s (72 irreducible k-points) to 20 s (990 irreducible k-points) on 4 vCPUs (Intel Xeon), summing to 66 s.", "Together these used 29 vCPU-minutes."]}}